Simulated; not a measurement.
{"formula": "PtTe", "space_group": "Cmcm", "property": "band gap", "method": {"name": "HSE06, without phonons or spin–orbit coupling, but for the values that name the coupling", "program": "dft", "known_error": "In our tests HSE06 closed several narrow gaps, of up to 0.3 eV, and an optical one of 0.75 eV. A zero can also be false where the real crystal has a lower symmetry."}, "notes": ["The calculation keeps the crystal's symmetry, so it could miss a gap that needs orbitals or charges to order, or atoms to pair."], "structure": {"cell": {"a": 5.385, "b": 7.609, "c": 4.362}, "sites": [["Pt", "4c", 0, 0.1113, 0.25], ["Te", "4c", 0, 0.6932, 0.25]], "relaxed_in": "r²SCAN", "starting_structure": "a calculated one from the Alexandria database"}, "values": {"band_gap_eV": 0.0, "band_gap_with_spin_orbit_eV": 0.0}, "measured": ["Measured on PtTe (orthorhombic): band gap 0 eV (a metal, no gap)."], "ground_state": {"method": "r²SCAN", "program": "dft", "energy_above_hull_meV_per_atom": 109, "band_gap_eV": 0.0, "band_gap_with_spin_orbit_eV": 0.0, "magnetic_order": "none"}, "notes_on_the_results": {"notes": ["When HSE06 is made self-consistent with spin–orbit coupling, there is still no gap.", "The remaining notes are on the crystal's structure and ground state.", "The crystal lies 109 meV per atom above another structure of this formula, a measured one (COD 8104022) in space group R-3m."]}, "run_times": {"this_property": ["HSE06 single point with band energies (4 atoms, 180 k-points, bands at 11 k-points): 16 s on 16 vCPUs (AMD EPYC).", "HSE06 single point (4 atoms, 180 k-points): 9 s on 16 vCPUs (AMD EPYC).", "r²SCAN+SOC single point with band energies (4 atoms, 288 k-points, with a search for the band edges over many further k-points): 11 s on 16 vCPUs (AMD EPYC).", "HSE06+SOC single point with band energies (4 atoms, 180 k-points, bands at 3 k-points): 99 s on 16 vCPUs (AMD EPYC).", "Together these used 36 vCPU-minutes."]}}